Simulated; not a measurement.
{"reaction": "[Cd(H₂O)₇]²⁺ + SO₄²⁻ ⇌ [Cd(SO₄)(H₂O)₅] + 2 H₂O", "what": "Binding of SO₄²⁻, to give Cd(II) with 1 × sulfate, at a net charge of 0", "ligand": {"name": "sulfate", "as_a_neutral_molecule": "H₂SO₄", "SMILES_without_its_movable_protons,_and_with_its_donors_numbered": "[O-:1]S([O-:2])(=[O:3])=[O:4]"}, "about": "An equilibrium in water at 25 °C and infinite dilution, of the sort that decides what wet etches, cleans and polishes dissolve and keep in solution. A complex here has one central atom, and is given in its lowest form found, with whatever number of bound waters that has. Ions and ligands are crossed to fill series, so many of these species would really precipitate, polymerise or react further, or form too slowly to be seen, and none of that is considered.", "series": ["Binding of SO₄²⁻, to give M(II) with 1 × sulfate, at a net charge of 0", "Binding of L, with a charge of −2, to give Cd(II) with 1 × L, at a net charge of 0", "Binding of SO₄²⁻, to give Cd(II) with n × sulfate, at a net charge of +2 − 2n"], "method": {"solvent": "There are two models of the water, both inside a continuum. The fuller one gives each solute 12 explicit outer waters, beyond any that are bound to its centre. The other has no outer waters. The continuum has no hydrogen bonds, and hydrates small or highly charged ions too weakly, so without outer waters a reaction that neutralises charge is often too favourable by many powers of ten.", "structures": "The learned potential OrbMol-v2, with a cheap continuum and corrections from DFT, searched the number of bound waters, the donors, the protons' places, the shape and the conformation. The lowest forms were then relaxed in B3LYP-D4 by PySCF, in C-PCM water with SMD's radii, with def2-SVP on H to F, def2-TZVP on heavier atoms (less the main groups' f functions), and diffuse functions on N, chalcogens and halogens. They were ranked by their free energy in ωB97M-V, the main method, less 8 kJ/mol for each bound water, which is our estimate of its gain from outer waters. The lowest was given outer waters, as were any close second and any likely form with one or two more bound waters, which may last only among outer ones. The lowest of those was then taken, by that method and the potential's vibrations, or by DFT's own where those were in doubt. It's used in every method. The model with no outer waters uses the form from which that cluster was begun, which needn't be its own lowest. Except under its clusters, a species is described below as it is with no outer waters.", "outer_waters": "The learned potential searched about 250 arrangements of the outer waters on that form, and B3LYP-D4 relaxed the whole of the likeliest cluster in which the solute keeps its protons and ligands. Its vibrations are from one-sided differences of DFT's forces, less the potential's estimate of their anharmonic error. A solute X has the chemical potential of X(H₂O)₁₂, less that of (H₂O)₁₂ at a twelfth of the liquid's concentration. One minimum so stands for the liquid's many arrangements. Bound waters may come off as it relaxes, which leaves more than 12 outer ones, and those further ones are subtracted at water's own chemical potential. The solute's conformation isn't searched again among the waters, so it may keep an inner hydrogen bond that they would really open. A free ligand, or an ion with only water's ligands, usually has the mean of two or three independent searches. Any CCSD(T) value with outer waters is ωB97M-V's, plus what CCSD(T) changes in the reaction without them, in which each proton is for this counted as H₃O⁺ less H₂O. There is none if a species has another form among the waters.", "free_energies": "All methods share the terms for nuclear motion: a rigid rotor with B3LYP-D4's unscaled harmonic vibrations, from differences of its forces, with Grimme's free-rotor entropy for modes under about 100 cm⁻¹. Small imaginary wavenumbers, which waters' nearly free turns often give, count as real. The terms include the spin's multiplicity and the symmetry number, which for a complex and its clusters is that of its donors on the nearest ideal polyhedron, halved if it's chiral and its ligand isn't. A linear complex has the whole molecule's, if that is larger. Other forms, conformers and orbital degeneracy aren't counted. Solutes are at 1 mol/L, and water is the pure liquid.", "energies": "Final energies are single points by PySCF, in the def2-TZVPD basis with density fitting, in SMD's continuum of water at 25 °C, with SMD18's radii for Br and I and at least 2 Å for each metal. Elements past Kr have def2's scalar-relativistic core potentials, and there is no other relativity, no spin–orbit coupling and no counterpoise correction. The second continuum is C-PCM, with 1.2 times the van der Waals radii (1.32 Å for H, and at least 2.4 Å for metals) and no surface tensions. The values in a vacuum are on the same structures. There most ions with two or more negative charges don't bind their last electrons, which only the basis holds in. CCSD(T) is a composite estimate of its basis limit in a vacuum, with ωB97M-V's solvation energy added: Hartree–Fock in quadruple zeta, MP2's correlation extrapolated from triple and quadruple zeta (both by PySCF), and Psi4's DLPNO-CCSD(T) less its local MP2 in triple zeta, with its normal cut-offs, but for a tight one on pairs and looser ones on triples. The bases are jun-cc-pV(n+d)Z for H, B to F and Al to Cl, cc-pwCVnZ for the d block, and aug-cc-pwCVnZ less its highest diffuse shell for the heavier p block, with core potentials from Cu on. The d block's outer cores and the heavier p block's d shells are correlated, and other cores are frozen. On 14 small reactions of ours, the local approximation was 0.014 eV (0.6% of their mean size) from canonical CCSD(T) on average, and at most 0.04 eV (3%), and bound every complex a little too weakly.", "water": "With outer waters, a water molecule's chemical potential is the step from (H₂O)₁₂ to (H₂O)₁₃, by the means of about 16 searches of each. Without them, it's that of one molecule in the continuum, at 55.34 mol/L.", "properties": "Charges, spins and Wiberg's bond orders are of ωB97M-V's orbitals in SMD, in intrinsic atomic orbitals that are built on the free atoms' Hartree–Fock orbitals. The frontier levels are that calculation's too, where the lowest empty one is often a diffuse state, and the dipole is about the centre of mass.", "tests": "Of 464 species that were searched again with twice the starts, 13 came out over 14 kJ/mol lower with outer waters, which is 2.5 powers of ten in a constant, and 13 as much higher. The largest fall was 25 kJ/mol. Of 925 searches of outer waters on ions that had several, 1 ended over 25 kJ/mol above their middle one, or the lower of two. Such a stray is left out, but wouldn't be noticed in a complex with a ligand, which nearly always has only one. In 189 reactions with no outer waters, ωB97M-V/def2-QZVPPD was 2.9 kJ/mol from the main method on average (4.2% of their free energies' mean size). In 189 reactions with no outer waters, ωB97M-V by Psi4 was 0.9 kJ/mol from the main method on average (1.3% of their free energies' mean size).", "runs": "The runs below include those on rival forms, whose warnings needn't apply to the forms that are used."}, "results": [{"model": "with 12 outer waters", "equation": "[Cd(H₂O)₇]²⁺ + SO₄²⁻ ⇌ [Cd(SO₄)(H₂O)₅] + 2 H₂O", "known_error": "Against 553 binding constants that were measured, or follow from measured constants, ωB97M-V's values with 12 outer waters were 2.5 powers of ten off on average (50% of their mean size), with a mean error of +1.8. The other methods' average misses were: PBE0-D3(BJ) 3.3, r²SCAN-D4 2.9, CCSD(T) 2.5 (on 131). Between like-charged cases that differ only in the ion or the ligand, the 2741 changes were off by 67% of their measured mean size, and 92% of the 1754 of a power of ten or more had the right sign. Within one oxidation state, the 2708 changes were off by 67% of their measured mean size, and 92% of the 1736 of a power of ten or more had the right sign. The check of ωB97M-V, whose marks were 2 powers of ten, 50% and 85%, was missed. For the 270 with a ligand that we class, like this one, as binding by one donor, the mean error was +0.3, with a standard deviation of 1.9. For the 77 with this case's charges, the mean error was +2.1, with a standard deviation of 2.1. For the 25 with this ion, the mean error was +1.1, with a standard deviation of 2.6. For the 24 with this ligand, the mean error was +0.9, with a standard deviation of 1.7.", "scatter": "Independent searches of one solute's outer waters scatter by about 6 kJ/mol, which here is a standard deviation of about 1.4 in the value.", "log₁₀ K of binding": {"ωB97M-V": 3.7, "PBE0-D3(BJ)": 7.0, "r²SCAN-D4": 4.7, "CCSD(T)": 5.6}, "agreement": "The 4 methods agree in sign, and span 3.3, or 89% of ωB97M-V's value. They share the structures and the model of the water, whose errors aren't in that spread."}, {"model": "with no outer waters", "equation": "[Cd(H₂O)₇]²⁺ + SO₄²⁻ ⇌ [Cd(SO₄)(H₂O)₅] + 2 H₂O", "known_error": "Against 553 binding constants that were measured, or follow from measured constants, ωB97M-V's values with no outer waters were 9.3 powers of ten off on average (185% of their mean size), with a mean error of +9.3. The other methods' average misses were: PBE0-D3(BJ) 10.0, r²SCAN-D4 10.1, LC-ωPBE-D3(BJ) 10.4, CCSD(T) 9.1 (on 188). Between like-charged cases that differ only in the ion or the ligand, the 2741 changes were off by 121% of their measured mean size, and 93% of the 1754 of a power of ten or more had the right sign. Within one oxidation state, the 2708 changes were off by 120% of their measured mean size, and 93% of the 1736 of a power of ten or more had the right sign. The check of ωB97M-V, whose marks were 2 powers of ten, 50% and 85%, was missed. For the 270 with a ligand that we class, like this one, as binding by one donor, the mean error was +6.9, with a standard deviation of 5.1. For the 77 with this case's charges, the mean error was +10.2, with a standard deviation of 3.4. For the 25 with this ion, the mean error was +6.9, with a standard deviation of 4.5. For the 24 with this ligand, the mean error was +8.6, with a standard deviation of 3.5.", "log₁₀ K of binding": {"ωB97M-V": 10.2, "PBE0-D3(BJ)": 12.1, "r²SCAN-D4": 11.2, "LC-ωPBE-D3(BJ)": 11.5, "CCSD(T)": 12.1}, "agreement": "The 5 methods agree in sign, and span 1.9, or 19% of ωB97M-V's value. They share the structures and the model of the water, whose errors aren't in that spread.", "in_another_continuum": {"ωB97M-V in C-PCM": 16.2}}], "free_energy's_parts_kJ_per_mol": {"ωB97M-V energy in a vacuum": -1547.1, "ωB97M-V SMD solvation": 1489.1, "B3LYP-D4 nuclear motion, with spin and symmetry": -0.5, "total with no outer waters": -58.5, "ωB97M-V change to the model with outer waters": 37.3, "total with 12 outer waters": -21.2}, "species": [{"species": "[Cd(H₂O)₇]²⁺", "spin": "singlet", "coordination_number": 7, "shape": "capped trigonal prismatic", "bonds_to_the_centre": [{"donor": "H₂O", "B3LYP-D4_lengths_Å": [2.363, 2.377, 2.39, 2.394, 2.402, 2.414, 2.434], "ωB97M-V_bond_orders": [0.1, 0.1, 0.09, 0.09, 0.09, 0.09, 0.08]}], "ωB97M-V_charges_e": {"Cd": 1.61, "H₂O, on average": 0.06}, "most_positive_proton": {"on": "O", "ωB97M-V_charge_e": 0.429, "B3LYP-D4_bond_length_Å": 0.971}, "ωB97M-V_levels_eV": {"highest filled": -11.826, "lowest empty": 0.205}, "ωB97M-V_dipole_D": 5.0, "ωB97M-V_SMD_solvation_energy_kJ_per_mol": -905.4, "CCSD_T1_diagnostic": 0.0099, "B3LYP-D4_zero_point_energy_kJ_per_mol": 440.9, "B3LYP-D4_symmetric_stretch_of_the_bonds_to_the_centre_cm⁻¹": 290, "symmetry_number": 2, "searched": {"relaxations by the learned potential": 264, "constitutions ranked by DFT": 12, "forms that DFT began to relax": 7}, "other_forms": [{"form": "[Cd(H₂O)₆]²⁺", "spin": "singlet", "shape": "octahedral", "donors": {"H₂O": 6}, "free_energy_above_it_with_no_outer_waters_kJ_per_mol": {"ωB97M-V": -4.4, "PBE0-D3(BJ)": -9.8, "r²SCAN-D4": -1.4, "LC-ωPBE-D3(BJ)": -11.4}}, {"form": "[Cd(H₂O)₅]²⁺", "spin": "singlet", "shape": "trigonal bipyramidal", "donors": {"H₂O": 5}, "free_energy_above_it_with_no_outer_waters_kJ_per_mol": {"ωB97M-V": 10.3, "PBE0-D3(BJ)": 2.7, "r²SCAN-D4": 17.3, "LC-ωPBE-D3(BJ)": -0.6}}], "forms_compared_with_outer_waters": {"about": "Each is from its own search, and as DFT left it. Their free energies are by ωB97M-V and the learned potential's vibrations, and are unsure by about 10 kJ/mol. ", "forms": [{"form": "[Cd(H₂O)₇]²⁺", "spin": "singlet", "shape": "capped trigonal prismatic", "donors": {"H₂O": 7}, "free_energy_kJ_per_mol": 0}, {"form": "[Cd(H₂O)₆]²⁺", "spin": "singlet", "shape": "octahedral", "donors": {"H₂O": 6}, "free_energy_kJ_per_mol": 0}]}, "its_clusters_with_outer_waters": [{"hydrogen_bonds_given_to_the_outer_waters": 13, "hydrogen_bonds_taken_from_them": 3, "ωB97M-V_charge_on_them_e": 0.59, "B3LYP-D4_bonds_to_the_centre_Å": {"H₂O": [2.393, 2.398, 2.408, 2.408, 2.417, 2.456, 2.457]}, "ωB97M-V_chemical_potential_less_that_with_no_outer_waters_kJ_per_mol": -9.7}, {"hydrogen_bonds_given_to_the_outer_waters": 14, "hydrogen_bonds_taken_from_them": 4, "ωB97M-V_charge_on_them_e": 0.58, "B3LYP-D4_bonds_to_the_centre_Å": {"H₂O": [2.386, 2.4, 2.403, 2.42, 2.434, 2.437, 2.493]}, "ωB97M-V_chemical_potential_less_that_with_no_outer_waters_kJ_per_mol": -15.1}]}, {"species": "SO₄²⁻", "spin": "singlet", "ωB97M-V_most_negative_donor's_charge_e": -1.14, "ωB97M-V_levels_eV": {"highest filled": -9.054, "lowest empty": 1.174}, "ωB97M-V_dipole_D": 0.01, "ωB97M-V_SMD_solvation_energy_kJ_per_mol": -984.4, "CCSD_T1_diagnostic": 0.0166, "B3LYP-D4_zero_point_energy_kJ_per_mol": 39.5, "symmetry_number": 12, "searched": {"relaxations by the learned potential": 176, "constitutions ranked by DFT": 1, "forms that DFT began to relax": 1}, "its_clusters_with_outer_waters": [{"hydrogen_bonds_given_to_the_outer_waters": 0, "hydrogen_bonds_taken_from_them": 10, "ωB97M-V_charge_on_them_e": -0.57, "ωB97M-V_chemical_potential_less_that_with_no_outer_waters_kJ_per_mol": -30.4}, {"hydrogen_bonds_given_to_the_outer_waters": 0, "hydrogen_bonds_taken_from_them": 9, "ωB97M-V_charge_on_them_e": -0.55, "ωB97M-V_chemical_potential_less_that_with_no_outer_waters_kJ_per_mol": -24.2}, {"hydrogen_bonds_given_to_the_outer_waters": 0, "hydrogen_bonds_taken_from_them": 10, "ωB97M-V_charge_on_them_e": -0.57, "ωB97M-V_chemical_potential_less_that_with_no_outer_waters_kJ_per_mol": -30.1}]}, {"species": "[Cd(SO₄)(H₂O)₅]", "spin": "singlet", "coordination_number": 6, "shape": "octahedral", "opposite_each_other": ["H₂O and H₂O", "H₂O and H₂O", "H₂O and sulfuryl O of SO₄"], "bonds_to_the_centre": [{"donor": "sulfuryl O of SO₄", "B3LYP-D4_lengths_Å": [2.282], "ωB97M-V_bond_orders": [0.13]}, {"donor": "H₂O", "B3LYP-D4_lengths_Å": [2.343, 2.344, 2.344, 2.351, 2.353], "ωB97M-V_bond_orders": [0.1, 0.11, 0.1, 0.1, 0.11]}], "ωB97M-V_charges_e": {"Cd": 1.59, "SO₄": -1.73, "H₂O, on average": 0.03}, "most_positive_proton": {"on": "O", "ωB97M-V_charge_e": 0.433, "B3LYP-D4_bond_length_Å": 0.971}, "ωB97M-V_levels_eV": {"highest filled": -9.841, "lowest empty": 0.38}, "ωB97M-V_dipole_D": 26.02, "ωB97M-V_SMD_solvation_energy_kJ_per_mol": -339.1, "CCSD_T1_diagnostic": 0.0129, "B3LYP-D4_zero_point_energy_kJ_per_mol": 362.6, "symmetry_number": 4, "searched": {"relaxations by the learned potential": 660, "constitutions ranked by DFT": 65, "forms that DFT began to relax": 9}, "other_forms": [{"form": "[Cd(SO₄)(H₂O)₄]", "spin": "singlet", "shape": "trigonal bipyramidal", "donors": {"sulfuryl O of SO₄": 1, "H₂O": 4}, "free_energy_above_it_with_no_outer_waters_kJ_per_mol": {"ωB97M-V": 14.3, "PBE0-D3(BJ)": 11.4, "r²SCAN-D4": 17.4, "LC-ωPBE-D3(BJ)": 10.1}}], "B3LYP-D4_harmonic_wavenumbers_cm⁻¹": "21 37 41 54 65 67 73 76 80 84 92 99 109 166 195 217 228 253 273 276 297 377 393 408 413 415 440 442 496 512 516 524 551 577 591 598 890 913 937 987 1038 1124 1574 1575 1578 1588 1592 3208 3224 3748 3749 3752 3801 3803 3824 3825 3829", "B3LYP-D4_atoms_Å": "Cd 0.000 0.000 0.000; O 0.272 2.196 -0.557; S 0.252 2.656 -1.998; O 0.479 4.105 -2.045; O 1.323 1.924 -2.733; O -1.075 2.304 -2.579; O 1.540 -0.528 -1.698; O -0.153 -2.290 0.476; O -1.499 0.377 1.762; O -1.781 -0.048 -1.523; O 1.683 0.188 1.631; H 2.426 -0.676 -1.331; H 1.586 0.348 -2.172; H -0.938 -2.490 1.011; H -0.249 -2.830 -0.326; H -1.193 1.083 2.355; H -2.361 0.682 1.433; H -1.677 -0.763 -2.170; H -1.630 0.799 -2.027; H 2.491 0.585 1.267; H 1.959 -0.676 1.977", "forms_compared_with_outer_waters": {"about": "Each is from its own search, and as DFT left it. Their free energies are by ωB97M-V and the learned potential's vibrations, and are unsure by about 10 kJ/mol. ", "forms": [{"form": "[Cd(SO₄)(H₂O)₅]", "spin": "singlet", "shape": "octahedral", "donors": {"sulfuryl O of SO₄": 1, "H₂O": 5}, "free_energy_kJ_per_mol": 0}, {"form": "[Cd(SO₄)(H₂O)₆]", "spin": "singlet", "shape": "capped trigonal prismatic", "donors": {"sulfuryl O of SO₄": 1, "H₂O": 6}, "free_energy_kJ_per_mol": 3}]}, "its_clusters_with_outer_waters": [{"hydrogen_bonds_given_to_the_outer_waters": 8, "hydrogen_bonds_taken_from_them": 8, "ωB97M-V_charge_on_them_e": 0.09, "B3LYP-D4_bonds_to_the_centre_Å": {"sulfuryl O of SO₄": [2.359], "H₂O": [2.29, 2.338, 2.339, 2.345, 2.389]}, "ωB97M-V_chemical_potential_less_that_with_no_outer_waters_kJ_per_mol": -21.5}], "the_first_cluster's_B3LYP-D4_atoms_Å": "Cd 0.000 0.000 0.000; O 0.343 2.319 -0.265; S 0.688 2.975 -1.575; O 0.792 4.420 -1.397; O 1.988 2.399 -2.044; O -0.382 2.625 -2.556; O 1.859 -0.271 -1.477; O -0.024 -2.344 0.042; O -1.766 0.328 1.421; O -1.381 0.107 -1.885; O 1.465 -0.144 1.817; H 2.548 -0.748 -0.977; H 2.172 0.642 -1.675; H -0.708 -2.552 0.728; H -0.348 -2.732 -0.814; H -1.525 0.881 2.214; H -2.506 0.805 0.952; H -0.923 -0.456 -2.551; H -1.209 1.021 -2.202; H 1.940 0.724 1.838; H 2.119 -0.815 1.522; O 4.212 2.776 -0.390; H 3.485 2.656 -1.042; H 4.814 2.033 -0.546; O 1.280 2.805 4.115; H 1.773 2.711 3.266; H 1.757 2.245 4.746; O 0.380 -1.188 -3.647; H 1.039 -0.950 -2.958; H 0.332 -0.386 -4.227; O -2.000 -2.388 1.913; H -1.730 -2.587 2.822; H -2.024 -1.404 1.859; O -0.860 -3.291 -2.358; H -0.465 -2.625 -2.965; H -0.461 -4.137 -2.610; O 0.249 1.231 -4.942; H 1.189 1.508 -5.026; H -0.051 1.734 -4.155; O 2.729 -2.176 0.432; H 3.261 -2.941 0.696; H 1.810 -2.505 0.309; O -3.744 1.550 0.092; H -3.448 2.223 -0.574; H -4.353 2.024 0.678; O 2.341 2.427 1.630; H 1.593 2.519 0.995; H 3.141 2.553 1.070; O -1.222 1.805 3.596; H -0.307 2.135 3.789; H -1.488 1.320 4.392; O -2.929 3.398 -1.759; H -2.035 3.166 -2.098; H -3.502 3.399 -2.541; O 2.850 2.230 -4.663; H 3.559 1.570 -4.666; H 2.605 2.333 -3.715"}], "run_times": ["a search by a learned potential (OrbMol-v2, with a cheap continuum), with single points by B3LYP-D4 in C-PCM water in PySCF, 3 runs (3 to 25 atoms): 18 to 315 s each on 8 vCPUs (AMD EPYC).", "relaxation of the likeliest forms by B3LYP-D4 in C-PCM water, in PySCF, 4 runs (16 to 25 atoms): 116 to 1,439 s each on 8 vCPUs (AMD EPYC, Intel Xeon).", "a search by a learned potential (OrbMol-v2, with a cheap continuum), with single points and forces by B3LYP-D4 in C-PCM water in PySCF (25 atoms): 228 s on 8 vCPUs (Intel Xeon).", "relaxation of the likeliest forms by B3LYP-D4 in C-PCM water, in PySCF, 2 runs (3 to 5 atoms): 17 to 28 s each on 4 vCPUs (AMD EPYC).", "vibrations by B3LYP-D4 in C-PCM water, in PySCF, 2 runs (3 to 5 atoms): 5 to 33 s each on 4 vCPUs (AMD EPYC).", "def2-TZVPD single points in PySCF, in four functionals in SMD water, and in ωB97M-V also in C-PCM and a vacuum, 11 runs (3 to 22 atoms): 11 to 761 s each on 4 vCPUs (AMD EPYC, Intel Xeon).", "vibrations by B3LYP-D4 in C-PCM water, in PySCF, 6 runs (16 to 22 atoms): 158 to 581 s each on 16 vCPUs (AMD EPYC, Intel Xeon).", "a search of outer waters by a learned potential (OrbMol-v2, with a cheap continuum), 9 runs (41 to 60 atoms): 677 to 1,225 s each on 32 vCPUs (AMD EPYC, Intel Xeon).", "relaxation with outer waters by B3LYP-D4 in C-PCM water, in PySCF, 8 runs (41 to 58 atoms): 500 to 1,244 s each on 16 vCPUs (AMD EPYC, Intel Xeon).", "def2-TZVPD single points in PySCF, in three functionals in SMD water, 4 runs (57 to 60 atoms): 701 to 892 s each on 32 vCPUs (AMD EPYC).", "def2-TZVPD single points in PySCF, in three functionals in SMD water, 5 runs (41 to 55 atoms): 486 to 1,082 s each on 16 vCPUs (AMD EPYC).", "vibrations with outer waters by B3LYP-D4 in C-PCM water, in PySCF, 10 runs (41 to 58 atoms): 1,433 to 3,048 s each on 32 vCPUs (AMD EPYC).", "a search by a learned potential (OrbMol-v2, with a cheap continuum), with single points by B3LYP-D4 in C-PCM water in PySCF (24 atoms): 379 s on 16 vCPUs (AMD EPYC).", "a search by a learned potential (OrbMol-v2, with a cheap continuum), with single points and forces by B3LYP-D4 in C-PCM water in PySCF, 2 runs (21 to 24 atoms): 331 to 651 s each on 16 vCPUs (AMD EPYC, Intel Xeon).", "a search for forms with more bound waters by a learned potential (OrbMol-v2, with a cheap continuum), with single points by B3LYP-D4 in C-PCM water in PySCF (24 atoms): 61 s on 8 vCPUs (Intel Xeon).", "relaxation with outer waters by B3LYP-D4 in C-PCM water, in PySCF (60 atoms): 900 s on 32 vCPUs (Intel Xeon)."]}